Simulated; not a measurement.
{"formula": "KLiNp2Se4", "space_group": "Cmcm", "property": "Mössbauer parameters", "of": {"nucleus": "237Np"}, "method": {"name": "r²SCAN+rVV10", "program": "dft", "known_error": "In our tests its isomer shifts missed 6 measured ones by 6 mm/s on average, of a range of 92."}, "notes": ["The parameters are for atoms at rest. They are calculated with harder PAW data than usual. Velocities are for the γ ray of 59.54 keV. The coupling is eQVzz, for the ground level's tabulated quadrupole moment Q of +3886 mb (Stone, IAEA, INDC(NDS)-0833, 2021).", "The isomer shift is against NpAl₂, from the density at the nucleus by a straight line that is fitted to the measured shifts of 6 sites. So few sites, of which only one is in a metal, make the known error itself unsure. The one of Np(VI) was missed by 16 mm/s when it was left out of the fit. We haven't compared this nucleus's calculated couplings with measured ones.", "Spin–orbit coupling is left out, which can move the gradients at and beside Np. In our tests it moved some heavy elements' by next to nothing, and Bi's in Bi₂Se₃ by over half.", "The gradients are those of the magnetic state, whose order, uneven filling of the orbitals or slight distortion can give a site a gradient or an asymmetry that the structure's symmetry forbids.", "The remaining notes are on the crystal's structure and ground state.", "A partly filled 5f shell has several states in r²SCAN, and a calculation can end in one that is up to 0.1 eV per atom above the lowest, with another gap and another ranking of the magnetic orders.", "The ground state's moments on neptunium are the spins alone, without the orbital moments that spin–orbit coupling brings. The real moments on neptunium, and their order, may be quite different, or they may vanish.", "r²SCAN puts the filled 5f levels of neptunium too high and the empty ones too low, so the real gap may be much wider than r²SCAN's.", "The ground state's two gaps alone don't show whether spin–orbit coupling has inverted the bands.", "r²SCAN+rVV10 can choose the wrong magnetic order, or give one to a crystal that really has none."], "structure": {"cell": {"a": 4.255, "b": 14.114, "c": 14.724}, "sites": [["K", "4c", 0, 0.109, 0.25], ["Li", "4c", 0, 0.837, 0.25], ["Np", "8f", 0, 0.3666, 0.0612], ["Se", "4a", 0, 0, 0], ["Se", "4c", 0, 0.4315, 0.25], ["Se", "8f", 0, 0.2657, 0.6122]], "relaxed_in": "r²SCAN+rVV10", "starting_structure": "a calculated one from the Alexandria database"}, "values": {"sites": {"Np": {"isomer_shift_mm_per_s": 24, "quadrupole_coupling_mm_per_s": null}}}, "ground_state": {"method": "r²SCAN+rVV10", "program": "dft", "energy_above_hull_meV_per_atom": 6, "magnetic_order": "antiferromagnetic"}, "notes_on_the_results": {"notes": ["At Np the calculation gives a quadrupole coupling eQVzz of +11.47 mm/s, from Vzz = +5.86 at 74° to its shortest bond (to Se) and η = 0.25, with Vzz in 10²¹ V/m².", "No quadrupole coupling is given as a value, since the f shell may be partly filled, and this calculation can't be relied on for which of its orbitals are filled.", "No hyperfine field is given, since at Np it usually comes mostly from the 5f electrons' orbital moment, which needs spin–orbit coupling."]}, "run_times": {"this_property": ["r²SCAN+rVV10 single point with electric field gradients, 2 runs (16 atoms, spin-polarised, 800 eV cutoff): 9.1 min (192 k-points) and 18 min (450 k-points) on 32 vCPUs (Intel Xeon)."]}}